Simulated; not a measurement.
{"formula": "RbK3Na2Br6", "space_group": "C2/m", "property": "relaxed structure and formation energy", "method": {"name": "r²SCAN+rVV10", "program": "dft"}, "notes": ["A learned potential took the relaxation's first steps, and DFT finished it. No distortion of lower symmetry was looked for, except any that an order of spins or orbitals brings, so the crystal may be unstable against one.", "The hull is built from a list of measured and predicted phases of these elements, in the same method. Most of those were relaxed by a learned potential and then loosely by DFT, which in a few left the potential's cell as it was.", "A label such as K1 counts that element's sites, in the structure's order.", "The formation energy is relative to bcc Rb, bcc K, bcc Na and solid Br₂.", "Our list of phases has no other structure of this formula, so none was compared.", "The gap of a halide in r²SCAN+rVV10 is typically 25 to 35% too narrow, by our tests."], "structure": {"cell": {"a": 19.684, "b": 4.513, "c": 9.103, "beta": 103.32}, "sites": [["Rb", "2a", 0, 0, 0], ["K", "2c", 0, 0, 0.5], ["K", "4i", 0.3367, 0, 0.1693], ["Na", "4i", 0.3287, 0, 0.6586], ["Br", "4i", 0.1715, 0, 0.1053], ["Br", "4i", 0.172, 0, 0.5702], ["Br", "4i", 0.49, 0, 0.7346]], "relaxed_in": "r²SCAN+rVV10", "before_relaxation": {"source": "a calculated one from the Alexandria database", "space_group": "C2/m", "cell": {"a": 20.136, "b": 4.625, "c": 9.3, "beta": 103.55}, "sites": [["Rb", "2a", 0, 0, 0], ["K", "2c", 0, 0, 0.5], ["K", "4i", 0.3356, 0, 0.1695], ["Na", "4i", 0.3286, 0, 0.6582], ["Br", "4i", 0.1713, 0, 0.1044], ["Br", "4i", 0.1725, 0, 0.5706], ["Br", "4i", 0.491, 0, 0.7353]]}}, "values": {"formation_energy_eV_per_atom": -1.892, "energy_above_hull_meV_per_atom": 29, "cohesive_energy_eV_per_atom": 3.12, "band_gap_eV": 4.85, "gap_is_direct": true, "least_direct_gap_eV": 4.85, "density_g_per_cm3": 3.07, "volume_Å3_per_atom": 32.78, "magnetic_order": "none", "dimensions_of_bonding": 3, "is_polar": false, "nearest_neighbours_Å": {"Na–Br": 3.0, "K–Br": 3.14, "Rb–Br": 3.28}, "neighbours": {"Rb": "6 Br (4 at 3.28 and 2 at 3.29 Å) [RbBr₆ octahedron, angles 84 to 96°]", "K1": "6 Br (4 at 3.14 and 2 at 3.30 Å) [KBr₆ octahedron, angles 85 to 95°]", "K2": "6 Br at 3.17 to 3.34 Å [KBr₆ octahedron, angles 85 to 94°]", "Na": "6 Br at 3.00 to 3.12 Å [NaBr₆ octahedron, angles 86 to 95°]", "Br1": "2 Na at 3.12 Å, 3 K (1 at 3.17 and 2 at 3.34 Å) and 1 Rb at 3.29 Å", "Br2": "3 Na (1 at 3.00 and 2 at 3.07 Å) and 3 K (1 at 3.30 and 2 at 3.31 Å)", "Br3": "1 Na at 3.09 Å, 3 K (2 at 3.14 and 1 at 3.32 Å) and 2 Rb at 3.28 Å"}, "lowest_mixture_of_other_formulas": [{"formula": "KBr", "space_group": "Fm-3m", "share_of_atoms": 0.5, "formation_energy_eV_per_atom": -1.979, "structure_is_from": "the Materials Project"}, {"formula": "NaBr", "space_group": "Fm-3m", "share_of_atoms": 0.333, "formation_energy_eV_per_atom": -1.8, "structure_is_from": "the Materials Project"}, {"formula": "RbBr", "space_group": "Pm-3m", "share_of_atoms": 0.167, "formation_energy_eV_per_atom": -1.985, "structure_is_from": "the Materials Project"}], "energy_above_that_mixture_meV_per_atom": 29}, "notes_on_the_results": {"notes": ["Through its 6 Br, Na shares edges with 4 Na. That count leaves out Rb and K.", "The RbBr in the mixture lies 3 meV per atom below its usual form, which is in space group Fm-3m (COD 9009737).", "No moments survive from a start with parallel spins.", "The band gap is direct, at Γ."], "on_the_method": {"known_error": "On compounds with a large volume per atom in our tests, it missed measured formation enthalpies by 0.06 eV per atom and volumes by 1.7% on average. Its competing phases and elements may have used any of our builds. Put on one zero, their energies agreed within 0.13 meV per atom in nine of ten, but about one magnetic run in fifty ended in another state."}}, "run_times": {"relaxation_and_ground_state": ["The learned potential PET-MAD, first guess at the structure, which DFT may not use (12 atoms): 10 s on 4 vCPUs (AMD EPYC).", "r²SCAN+rVV10 single point (12 atoms, 24 k-points, spin-polarised): 15 s on 4 vCPUs (Intel Xeon).", "r²SCAN+rVV10 single point (12 atoms, 108 k-points): 7 s on 16 vCPUs (Intel Xeon).", "r²SCAN+rVV10 relaxation (12 atoms, 24 k-points, 4 steps): 7 s on 16 vCPUs (Intel Xeon).", "r²SCAN+rVV10 single point with band energies (12 atoms, 24 k-points, bands at 78 k-points): 14 s on 16 vCPUs (Intel Xeon).", "r²SCAN+rVV10 single point with band energies (12 atoms, 24 k-points, bands at 5 k-points): 9 s on 4 vCPUs (Intel Xeon).", "Together these used 9.7 vCPU-minutes."]}}